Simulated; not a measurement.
{"formula": "PdAs", "space_group": "Pnma", "property": "electric field gradients and quadrupole couplings", "method": {"name": "r²SCAN", "program": "dft", "known_error": "In our tests on 74 crystals, 83 quadrupole couplings of various elements lay typically 10% from the measured ones, and within 25% four times in five, though small ones can be far off."}, "notes": ["The gradients are for atoms at rest. Vzz is the tensor's principal value of largest size. A coupling is the size of eQVzz/h, for the isotope's tabulated quadrupole moment Q (Stone, IAEA, INDC(NDS)-0833, 2021)."], "caution": "The crystal's structure or ground state is in some doubt; see the notes after the results.", "structure": {"cell": {"a": 5.665, "b": 3.81, "c": 6.411}, "sites": [["Pd", "4c", 0.0119, 0.25, 0.2202], ["As", "4c", 0.2187, 0.25, 0.5843]], "relaxed_in": "r²SCAN", "starting_structure": "a calculated one from the Alexandria database"}, "values": {"sites": {"Pd": {"Vzz_1e21_V_per_m2": null}, "As": {"Vzz_1e21_V_per_m2": 4.88, "asymmetry": 0.47, "Vzz_axis": "at 84° to its shortest bond (to Pd)", "isotope": "75As", "quadrupole_coupling_size_MHz": 36.7, "highest_NQR_line_MHz": 19.0}}}, "ground_state": {"method": "r²SCAN", "program": "dft", "energy_above_hull_meV_per_atom": 65, "magnetic_order": "none"}, "notes_on_the_results": {"notes": ["In 10²¹ V/m², Vzz comes out as −1.97 (asymmetry 0.50) at Pd. That isn't given as a value, since it's what is left of large parts that cancel, on which our codes have disagreed.", "By Löwdin's projections, As's p orbital along the axis of Vzz holds 1.10 electrons, and the two across it 1.17 each on average. These counts move charge from anions to cations, so they compare only between sites with like neighbours, and to about 0.03 electron. In our tests an imbalance of under 0.2 electron followed the gradient poorly.", "The remaining notes are on the crystal's structure and ground state.", "Another structure of this formula, one built by analogy with a form of NiAs, in space group Cmc2_1, lies 12 meV per atom below the crystal."]}, "run_times": {"this_property": ["r²SCAN single point with electric field gradients, 2 runs (8 atoms): 7 s (1,344 k-points) and 11 s (2,700 k-points) on 16 vCPUs (AMD EPYC).", "r²SCAN single point (8 atoms, 648 k-points): 51 s on 4 vCPUs (Intel Xeon).", "Together these used 8.2 vCPU-minutes."]}}